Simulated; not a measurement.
{"film": "amorphous InGaZnO₄ of low density (4.75 g/cm³)", "defect": "one added H", "method": "Plane-wave PAW DFT in VASP 6.6.1, with the potentials In_d, Ga_d_GW, Zn, O and H, at 450 eV, in a periodic amorphous cell of about 72 metal atoms, made self-consistent at the one k-point (¼, ¼, ¼). Each run begins with a rough one in PBEsol, which in a charged cell gives a BRMIX warning, as it starts from neutral atoms. Every run is a single point at a structure that r²SCAN relaxed in our DFT code, in a cell that a learned potential had quenched. A defect's structure is a minimum from a search about one site. It needn't be the lowest there, nor its charge the stable one. The cell has one defect for about 100 O, and a uniform background cancels any charge. Its O are matched to the perfect film's by the least movement, which also names any vacant site, and a distance from the defect is from the nearest of that site and its H. r²SCAN and LAK are meta-GGAs, and HSE06 is a screened hybrid. A quadrupole coupling, as NMR sees it, is C_Q = eQV_zz/h, where V_zz is the largest principal value in size of the electric field gradient at the nucleus, with the atoms at rest and no spin. η is that tensor's asymmetry, from 0 to 1, and near 1 the sign of C_Q means little. Q is 2.85783 for ²H, −25.58 for ¹⁷O, 772 for ¹¹⁵In, 107 for ⁷¹Ga and 122 for ⁶⁷Zn, in mb (Pyykkö, Mol. Phys. 116, 1328, 2018), the last good to 8%. The cores are frozen, so their polarisation is left out. The atoms described are any H, any hydroxyl's O, the nearest metal to any H on metal and, where electrons are trapped, the nearby metal or pair of metals whose spheres gain most s electrons in r²SCAN. Beside an H, those must also match the metals that hold the electrons in our DFT code. If that leaves no O or no metal, the most changed one is added, which is that within 4 Å whose 1s level the defect moves most, up or down. In, Ga and Zn count as bonded to O within 2.65, 2.35 and 2.5 Å, and to H within 2.45, 2.2 and 2.25, and H to O within 1.3.", "film's_making": "The film is modelled by 8 cubic, periodic and stoichiometric cells of 168 atoms, with no surface and no hydrogen of their own. A learned potential cooled each from a melt, at 10 K/ps from 1,900 to 700 K, in a swollen box that it then released, which left it less dense, with wider voids. r²SCAN relaxed the cells to zero pressure, though a cube keeps a shear stress of about 1 GPa, and aged them: it put a vacancy (neutral, and +2) or a proton at each O, or a hydride beside each metal atom, relaxed, undid that and relaxed again, and kept any form that was over 0.04 eV lower with no O–O or metal–metal bond. A wider search can still find lower ones. A sputtered or ALD film isn't made so, and its structure may differ.", "known_errors": "Against PySCF's r²SCAN with all electrons in 11 small molecules, the gradients at In, Ga and Zn were on average 10 to 12% too small with the usual potentials, and 2 to 4% with semicore ones, which free the next s and p shells. With either they were about 4% too small at O, and 3% too large at H. In four cells of amorphous InGaZnO₄, semicore potentials raised In's by 10%, Ga's by 9% and Zn's by 4%. No value here is corrected for that. In five defects' cells with the usual potentials, a cutoff of 600 eV or four k-points moved an element's in r²SCAN by under 1% on average. No larger cell was tried, and no second code has repeated a film.", "lab_check": "Against seven measured couplings of Zn, Ga and O in crystalline oxides and hydroxides, r²SCAN's median miss was 20%, which misses our bar of 15%, LAK's 20% and HSE06's 18%. r²SCAN's were 20 to 26% too small at three Ga, 43% at the one Zn, and up to 17% too large at three O. With semicore potentials, which we tried afterwards, its median miss was 18%. We found none at In or H, or in a film.", "series": "Quadrupole couplings: added H atoms in amorphous InGaZnO₄ of low density (4.75 g/cm³)", "cell": {"name": "cell 5, site 161", "atoms_with_no_defect": "In24 Ga24 Zn24 O96", "side_Å": 13.77, "film's_density_g/cm³": 4.75}, "charge": "−1", "hydrogen_is": "H on metal", "atoms_within_4_Å_of_the_defect_or_described_below,_by_their_numbers_in_this_cell,_xyz_in_Å": "H 168: 0.00 0.00 0.00; In 7: -0.53 -1.15 -1.27; O 85: -2.48 0.18 -0.70; Ga 29: 2.50 -0.59 -1.07; O 93: 1.39 -2.02 -1.31; O 162: 2.74 -0.06 0.69; O 126: 1.93 0.82 -2.07; In 2: -2.74 -0.63 1.23; O 83: -1.85 -2.42 0.52; In 16: 0.78 2.47 -1.71; Zn 49: 2.06 -1.60 1.78; O 98: 1.72 2.81 0.20; O 159: -1.23 -0.02 3.11; O 153: -0.77 3.35 -0.55; In 22: -2.44 2.20 -1.19; O 89: 0.01 -0.70 -3.48; O 111: -1.09 1.94 -2.80; In 19: 0.49 1.37 3.30; Ga 41: 2.96 1.76 1.08; O 138: 1.21 -3.21 1.24; O 77: -0.63 2.85 2.34; O 124: -2.05 -2.08 -2.46; Ga 33: 0.27 3.70 0.94; O 155: 1.42 -0.79 3.55", "about_this_form": ["This form came from a search for H on metal, which usually isn't the lowest at this charge: in r²SCAN a hydroxyl beside a metal–metal bond is often lower."], "nuclei": [{"nucleus": "²H of atom 168", "is": "an H on metal", "neighbours_(and_how_many_O_each_metal_has)": "In at 1.79 Å (5 O); nearest O at 2.59 and 2.78 Å", "C_Q_MHz": {"r²SCAN": 0.046, "LAK": 0.048, "HSE06": 0.047}, "η": {"r²SCAN": 0.07, "LAK": 0.08, "HSE06": 0.06}}, {"nucleus": "¹⁷O of atom 126", "is": "the most changed O within 4 Å", "neighbours_(and_how_many_O_each_metal_has)": "Ga at 1.82 Å (4 O), Zn at 1.98 Å (4 O), In at 2.04 Å (5 O)", "from_the_defect_Å": 2.95, "in_the_perfect_film": "Ga at 1.86 Å (4 O), In at 2.08 Å (5 O), Zn at 2.12 Å (4 O), In at 2.31 Å (5 O)", "moved_from_there_Å": 0.73, "in_the_perfect_film_in_r²SCAN": {"C_Q_MHz": -1.95, "η": 0.61}, "C_Q_MHz": {"r²SCAN": 3.9, "LAK": 3.59, "HSE06": 4.08}, "η": {"r²SCAN": 0.85, "LAK": 0.86, "HSE06": 0.88}}, {"nucleus": "¹¹⁵In of atom 7", "is": "the nearest metal to an H on metal", "neighbours": "O at 2.11, 2.14, 2.32, 2.43 and 2.56 Å; H at 1.79 Å; nearest metal Ga at 3.01 Å", "from_the_defect_Å": 1.79, "in_the_perfect_film": "O at 2.05, 2.13, 2.16, 2.23 and 2.31 Å; nearest metal Ga at 2.90 Å", "moved_from_there_Å": 0.42, "in_the_perfect_film_in_r²SCAN": {"C_Q_MHz": -267, "η": 0.79}, "C_Q_MHz": {"r²SCAN": 425, "LAK": 417, "HSE06": 445}, "η": {"r²SCAN": 0.79, "LAK": 0.8, "HSE06": 0.79}}], "other_atoms_within_4_Å": {"columns": "the atom (and its neighbours), its distance from the defect in Å, C_Q in MHz in the perfect film in r²SCAN, the same here in r²SCAN, LAK and HSE06, and η here in r²SCAN", "rows": ["O 85 (In3Zn) 2.59 -1.91 3.74 3.51 3.89 0.69", "Ga 29 (4 O) 2.78 14.7 6.1 6.0 6.5 0.52", "O 93 (InGaZn) 2.78 5.52 5.21 4.89 5.36 0.32", "O 162 (Ga2Zn) 2.83 5.45 5.49 5.08 5.64 0.62", "In 2 (5 O) 3.06 -331 -266 -264 -285 0.73", "O 83 (In3Zn, was In2Zn) 3.09 4.00 2.39 2.26 2.52 0.82", "In 16 (5 O) 3.10 -211 278 274 292 0.39", "Zn 49 (4 O) 3.15 -18.9 -17.9 -18.1 -18.8 0.60", "O 98 (InGa2) 3.30 5.31 5.07 4.66 5.26 0.51", "O 159 (In2GaZn) 3.34 -2.47 -2.54 -2.36 -2.72 0.56", "O 153 (In2Ga) 3.48 3.28 3.21 2.86 3.44 0.51", "In 22 (5 O) 3.50 215 258 256 274 0.31", "O 89 (InGaZn2, was InGaZn) 3.55 -3.65 3.12 2.92 3.24 0.95", "O 111 (In2Zn2) 3.57 -1.91 1.46 1.36 1.54 0.94", "In 19 (5 O) 3.61 253 249 243 264 0.62", "Ga 41 (4 O) 3.61 -5.2 4.5 4.4 4.5 0.81", "O 138 (InZn2) 3.65 5.31 5.65 5.21 5.79 0.51", "O 77 (InGaZn) 3.74 5.48 5.49 5.03 5.69 0.07", "O 124 (InGaZn) 3.82 3.18 3.25 3.01 3.31 0.85", "Ga 33 (4 O) 3.82 -12.8 -11.2 -11.2 -11.5 0.70", "O 155 (In2GaZn) 3.90 -2.19 -2.31 -2.13 -2.46 0.83"]}, "run_times": ["r²SCAN ground state, with core levels and field gradients, in VASP, 2 runs (168 to 169 atoms): 689 to 758 s each on 16 vCPUs (Intel Xeon).", "LAK ground state, with core levels and field gradients, in VASP (169 atoms): 1,180 s on 16 vCPUs (AMD EPYC).", "HSE06 ground state, with core levels and field gradients, in VASP (169 atoms): 3,266 s on 16 vCPUs (Intel Xeon)."]}